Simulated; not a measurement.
{"material": "amorphous SiO₂/largely crystalline HfO₂ with an oxide layer of 50% V and 50% Y", "family": "dipole layers between amorphous silica and largely crystalline hafnia", "design": {"dopant": "V", "codopant": "Y", "share": 50}, "added_cations_1e14_per_cm2": {"V": 3.63, "Y": 3.63}, "method": "Learned potentials made this structure. NEP89 quenched the two films, and PET-MAD relaxed them, and then, with every mass set to 25 u, melted the middle of the stack at 5000 K, held it at 3200 K for 4.5 ps, cooled it to 1400 K in 9 ps and then to 100 K, and relaxed it. r²SCAN at 500 eV (PAW, Γ point, dipole correction) then relaxed it for up to 12 steps, towards 0.12 eV/Å. Atoms tagged 0 stayed where the potentials put them, and those tagged 2 moved as one body. The undoped stacks' and crystalline oxides' values were calculated beforehand in the DFT code, with the same PAW files. A threshold shift is the vacuum step of a blank, which is the same stack with a layer of HfO₂, less this stack's.", "check_against_measurements": "This method missed its check: for six elements, differences between mean shifts were 0.32 V off, where 0.25 was allowed and predicting no change gives 0.44. That supports a large change's direction, and not its size. The other quantities are unchecked. No measured shift was compared for V. Measured with Y alone, in other stacks: −0.14 V for 0.1 nm of its oxide, and −0.22 V for 0.7 nm (Zheng et al., IEEE Transactions on Electron Devices, 2022).", "limits": "There is no silicon channel, gate metal or fixed charge, and the layer was put at the interface by hand. The potentials have no explicit long-range electrostatics. PET-MAD's energies favour large dipoles more than r²SCAN's do, so it probably exaggerates differences between layers. The slab's free faces can set its gap. The melt's height is fixed by an assumed volume for each oxide, which the added thickness mostly repeats.", "note": "This is one small glass. Its step scatters from glass to glass by 0.6 to 1.2 V, depending on the layer, so only the mean of many is a prediction. A state's shares are as the DFT code divides it among the atoms, and another division would give other shares.", "zero_of_the_shifts": "The blank only adds HfO₂ to HfO₂, which should shift nothing, yet its vacuum step lies 0.26 ± 0.05 V from that of the stack with no layer, for an unknown cause. So the zero of these shifts is unsure by about that much, and those from the blank were mostly more negative than the measured ones. This layer's mean shift is negative from the blank and positive from the stack with no layer, so the calculation doesn't show which way it moves a threshold.", "threshold_shift_of_all_cells_V": {"mean": -0.261, "standard_error": 0.068, "cells": 127, "mean_from_the_stack_with_no_layer": 0.007}, "r2SCAN": {"vacuum_step_hafnia_less_silica_eV": 0.234, "slab_gap_eV": 2.142, "highest_filled_state_shares": {"O": 0.95, "Si": 0.0, "Hf": 0.04, "V": 0.0, "Y": 0.0}, "lowest_empty_state_shares": {"O": 0.24, "Si": 0.02, "Hf": 0.0, "V": 0.74, "Y": 0.0}, "threshold_shift_V": -0.688, "largest_force_left_eV_per_angstrom": 0.591, "dopants": {"V": {"effective_coordination_number": 3.94, "oxygen_bond_angstrom": 1.722, "share_of_its_oxygens_on_Si": 0.38, "share_of_its_oxygens_on_Hf": 0.31}, "Y": {"effective_coordination_number": 4.89, "oxygen_bond_angstrom": 2.24, "share_of_its_oxygens_on_Si": 0.05, "share_of_its_oxygens_on_Hf": 0.74}}, "Si_O_Si_bridges": 43, "oxygens_on_one_Si": 10, "O_O_bonds": 0}, "structure_from_the_learned_potentials": {"cell_angstrom": [10.5, 10.5, 30.0], "elements": "O O Si Si Si O O O Si O O Si O O Si O Si O Si Si O O O O O Si O Si O O O O Si O Si Si O O Si O O O O Si O O O O O O Si O O Si O O O O O O Si O Si O Si Si O O O Si Si O O O O O O O Hf O O Hf O Hf O Hf Hf O Hf O Hf Hf O O Hf O O O Hf O O O O O O Hf O O Hf O O Hf O O Hf O Hf O Hf O Hf Hf Hf O Hf O Hf O O O Hf O O O O O O O O O Hf O O Hf O O V O O Y Y Y O V Y V O O O O O O V O O O O O", "tags": "111000111001100110111010000111100000001000100111101011110011111010111000221111211121221112211211222122211221112111112111122122111212121122111112111111111111111111111111", "positions_angstrom": [[6.236, 10.234, 10.865], [0.715, 8.243, 11.142], [0.536, 6.646, 11.032], [5.177, 0.056, 7.005], [10.236, 8.836, 7.391], [8.065, 0.122, 8.705], [2.773, 3.914, 12.656], [3.549, 0.125, 10.422], [6.515, 2.964, 11.339], [1.141, 4.42, 7.785], [4.697, 5.555, 5.825], [1.647, 2.907, 12.017], [10.248, 9.41, 16.819], [2.021, 5.082, 5.42], [1.091, 3.98, 6.219], [7.454, 1.566, 15.437], [5.942, 5.124, 15.189], [6.965, 6.523, 6.968], [10.098, 9.265, 10.579], [4.623, 3.998, 9.345], [0.996, 6.221, 9.542], [5.476, 10.496, 8.568], [7.964, 6.812, 9.334], [4.266, 1.364, 6.606], [8.49, 2.088, 6.976], [3.159, 6.142, 5.951], [2.283, 10.496, 5.635], [6.721, 0.531, 9.543], [1.532, 6.026, 12.089], [2.065, 2.273, 10.588], [6.745, 6.985, 11.671], [9.384, 10.019, 6.595], [2.674, 8.983, 6.149], [4.204, 9.258, 6.726], [2.622, 1.268, 6.619], [8.585, 3.684, 6.632], [8.774, 4.814, 7.812], [2.877, 6.382, 7.538], [2.987, 1.427, 9.562], [6.706, 0.15, 6.399], [2.934, 7.616, 5.267], [1.292, 8.655, 6.98], [10.077, 10.496, 14.239], [8.154, 0.487, 7.126], [1.854, 2.555, 6.04], [8.625, 8.718, 11.019], [3.218, 4.8, 9.531], [5.952, 2.029, 12.5], [5.45, 4.031, 10.725], [9.471, 7.399, 7.198], [2.93, 5.554, 12.693], [7.084, 4.106, 6.041], [4.762, 8.083, 10.137], [10.375, 0.791, 12.893], [6.93, 2.062, 10.007], [4.771, 8.855, 12.363], [10.009, 3.853, 5.786], [5.543, 4.683, 8.188], [7.113, 4.233, 14.597], [9.464, 6.29, 11.389], [8.158, 7.166, 10.883], [4.833, 9.258, 15.637], [4.73, 9.585, 10.827], [2.164, 1.002, 8.178], [5.167, 7.386, 11.593], [2.068, 5.464, 8.601], [1.258, 1.671, 13.007], [4.178, 2.441, 9.101], [10.383, 0.119, 11.407], [8.352, 6.4, 7.831], [6.032, 5.204, 6.715], [10.206, 9.215, 8.972], [9.395, 3.273, 23.089], [1.889, 10.133, 22.47], [7.365, 0.915, 20.499], [2.211, 8.828, 17.653], [8.057, 10.47, 17.911], [9.191, 4.826, 17.208], [3.331, 8.534, 22.918], [0.885, 8.333, 19.88], [7.683, 4.286, 21.06], [7.863, 8.789, 18.969], [9.973, 8.617, 24.733], [5.913, 3.57, 21.807], [1.92, 1.538, 24.395], [3.1, 1.497, 22.732], [8.941, 0.211, 15.939], [4.983, 5.583, 21.931], [5.129, 5.1, 18.371], [4.149, 3.315, 22.884], [8.706, 1.354, 22.884], [0.318, 10.096, 20.756], [2.098, 2.186, 16.204], [6.83, 4.689, 23.629], [6.013, 0.121, 21.807], [9.869, 3.357, 19.183], [9.786, 6.967, 22.848], [7.232, 7.68, 24.66], [5.957, 6.553, 23.708], [6.46, 8.118, 17.298], [9.9, 10.108, 22.593], [1.524, 3.489, 22.595], [2.0, 8.585, 24.549], [6.754, 2.011, 22.734], [4.501, 4.396, 14.99], [0.646, 6.86, 24.308], [1.743, 6.749, 22.61], [2.205, 1.68, 20.89], [5.494, 7.173, 20.76], [2.459, 4.834, 20.883], [1.912, 4.964, 24.618], [0.455, 7.742, 17.81], [9.883, 1.661, 21.139], [0.141, 0.558, 19.02], [8.686, 1.59, 19.178], [3.432, 8.072, 20.976], [8.739, 5.177, 22.85], [6.659, 6.07, 19.36], [0.822, 3.356, 20.639], [3.93, 6.553, 16.799], [8.67, 5.077, 19.358], [3.043, 5.11, 22.909], [0.531, 3.322, 24.289], [5.036, 3.742, 19.849], [8.402, 8.476, 23.255], [9.915, 1.356, 24.577], [2.055, 6.665, 20.271], [10.072, 5.156, 20.901], [9.714, 1.957, 16.722], [7.399, 10.27, 23.253], [3.666, 2.173, 19.439], [9.936, 5.147, 24.63], [4.21, 3.299, 17.5], [5.416, 8.325, 22.471], [7.386, 6.921, 22.112], [1.259, 5.986, 18.542], [3.961, 6.7, 23.97], [4.327, 10.458, 23.156], [0.218, 3.709, 11.816], [4.733, 1.529, 21.104], [8.021, 3.448, 16.303], [3.619, 0.496, 18.385], [6.361, 4.967, 16.781], [0.707, 10.206, 24.183], [9.069, 1.809, 12.751], [1.155, 6.972, 16.015], [2.621, 6.183, 15.756], [7.78, 3.898, 11.845], [6.001, 8.993, 19.881], [4.266, 8.849, 18.033], [0.624, 3.807, 17.268], [5.992, 0.717, 14.134], [9.067, 7.184, 18.604], [3.612, 3.007, 15.903], [1.497, 0.364, 17.371], [6.205, 8.304, 15.634], [4.431, 1.721, 15.235], [3.019, 6.389, 14.083], [2.196, 4.549, 15.901], [1.914, 3.065, 18.887], [8.968, 9.266, 20.488], [7.529, 3.011, 18.257], [9.239, 3.527, 12.775], [7.39, 9.386, 14.984], [4.091, 6.61, 19.271], [9.572, 3.856, 14.357], [4.251, 6.121, 11.943], [6.011, 6.731, 14.801]]}, "structure_after_r2SCAN": {"cell_angstrom": [10.5, 10.5, 30.0], "elements": "O O Si Si Si O O O Si O O Si O O Si O Si O Si Si O O O O O Si O Si O O O O Si O Si Si O O Si O O O O Si O O O O O O Si O O Si O O O O O O Si O Si O Si Si O O O Si Si O O O O O O O Hf O O Hf O Hf O Hf Hf O Hf O Hf Hf O O Hf O O O Hf O O O O O O Hf O O Hf O O Hf O O Hf O Hf O Hf O Hf Hf Hf O Hf O Hf O O O Hf O O O O O O O O O Hf O O Hf O O V O O Y Y Y O V Y V O O O O O O V O O O O O", "tags": "111000111001100110111010000111100000001000100111101011110011111010111000221111211121221112211211222122211221112111112111122122111212121122111112111111111111111111111111", "positions_angstrom": [[6.255, 10.239, 10.852], [0.696, 8.271, 11.161], [0.55, 6.668, 11.047], [5.177, 0.056, 7.005], [10.236, 8.836, 7.391], [8.065, 0.122, 8.705], [2.759, 3.822, 12.436], [3.57, 0.065, 10.37], [6.522, 2.959, 11.284], [1.141, 4.42, 7.785], [4.697, 5.555, 5.825], [1.597, 2.793, 11.939], [10.237, 8.601, 16.633], [2.021, 5.082, 5.42], [1.091, 3.98, 6.219], [7.441, 0.855, 15.372], [6.042, 4.374, 15.106], [6.965, 6.523, 6.968], [10.072, 9.283, 10.583], [4.617, 3.975, 9.332], [1.036, 6.253, 9.554], [5.476, 10.496, 8.568], [7.953, 6.819, 9.321], [4.266, 1.364, 6.606], [8.49, 2.088, 6.976], [3.159, 6.142, 5.951], [2.283, 10.496, 5.635], [6.725, 0.547, 9.526], [1.524, 6.032, 12.12], [2.027, 2.143, 10.534], [6.744, 6.942, 11.645], [9.384, 10.019, 6.595], [2.674, 8.983, 6.149], [4.204, 9.258, 6.726], [2.622, 1.268, 6.619], [8.585, 3.684, 6.632], [8.774, 4.814, 7.812], [2.877, 6.382, 7.538], [3.009, 1.385, 9.542], [6.706, 0.15, 6.399], [2.934, 7.616, 5.267], [1.292, 8.655, 6.98], [10.094, 10.181, 14.097], [8.154, 0.487, 7.126], [1.854, 2.555, 6.04], [8.604, 8.706, 11.013], [3.203, 4.754, 9.498], [6.014, 1.953, 12.397], [5.417, 4.012, 10.719], [9.471, 7.399, 7.198], [2.935, 5.436, 12.58], [7.084, 4.106, 6.041], [4.834, 8.063, 10.043], [10.363, 0.719, 12.919], [6.926, 2.088, 9.919], [4.806, 8.812, 12.282], [10.009, 3.853, 5.786], [5.543, 4.683, 8.188], [7.234, 3.464, 14.544], [9.479, 6.285, 11.348], [8.166, 7.148, 10.874], [4.757, 8.308, 15.635], [4.765, 9.548, 10.748], [2.164, 1.002, 8.178], [5.173, 7.338, 11.505], [2.068, 5.464, 8.601], [1.266, 1.585, 12.99], [4.191, 2.412, 9.09], [10.267, 0.173, 11.366], [8.352, 6.4, 7.831], [6.032, 5.204, 6.715], [10.206, 9.215, 8.972], [9.458, 2.436, 22.956], [1.952, 9.296, 22.338], [7.421, 0.168, 20.434], [2.247, 7.969, 17.475], [8.108, 9.768, 17.769], [9.252, 4.036, 17.113], [3.394, 7.697, 22.786], [0.959, 7.586, 19.73], [7.758, 3.458, 20.954], [7.932, 8.05, 18.806], [10.036, 7.78, 24.601], [5.987, 2.726, 21.692], [1.982, 0.701, 24.263], [3.163, 0.66, 22.6], [8.937, -0.497, 15.808], [5.058, 4.758, 21.805], [5.156, 4.269, 18.287], [4.212, 2.478, 22.752], [8.769, 0.517, 22.752], [0.472, 9.394, 20.617], [2.174, 1.368, 16.126], [6.893, 3.852, 23.497], [6.065, -0.718, 21.699], [9.954, 2.55, 19.07], [9.848, 6.13, 22.715], [7.295, 6.843, 24.528], [6.02, 5.716, 23.576], [6.572, 7.377, 17.172], [9.963, 9.271, 22.461], [1.587, 2.652, 22.463], [2.063, 7.748, 24.416], [6.794, 1.175, 22.649], [4.552, 3.756, 14.897], [0.709, 6.023, 24.176], [1.806, 5.912, 22.478], [2.23, 0.814, 20.739], [5.563, 6.344, 20.631], [2.523, 4.04, 20.762], [1.975, 4.127, 24.486], [0.492, 6.921, 17.688], [9.976, 0.846, 21.01], [0.294, -0.171, 18.837], [8.784, 0.761, 19.128], [3.474, 7.274, 20.847], [8.802, 4.34, 22.717], [6.698, 5.21, 19.249], [0.917, 2.572, 20.506], [3.947, 5.609, 16.781], [8.725, 4.268, 19.264], [3.106, 4.273, 22.777], [0.594, 2.485, 24.157], [5.056, 2.882, 19.732], [8.465, 7.639, 23.123], [9.978, 0.52, 24.444], [2.056, 5.876, 20.202], [10.148, 4.357, 20.788], [9.713, 1.274, 16.554], [7.462, 9.433, 23.12], [3.718, 1.313, 19.3], [9.999, 4.31, 24.497], [4.324, 2.438, 17.3], [5.479, 7.488, 22.339], [7.459, 6.104, 21.972], [1.236, 5.178, 18.481], [4.024, 5.863, 23.838], [4.39, 9.62, 23.024], [0.182, 3.556, 11.652], [4.755, 0.652, 20.965], [8.003, 2.653, 16.35], [3.652, -0.359, 18.234], [6.411, 4.178, 16.707], [0.77, 9.37, 24.05], [9.152, 1.83, 13.043], [1.254, 6.011, 15.969], [2.747, 5.309, 15.625], [7.774, 3.914, 11.723], [6.118, 8.188, 19.793], [4.3, 8.013, 17.925], [0.699, 3.025, 17.176], [6.141, 0.392, 13.788], [9.103, 6.412, 18.529], [3.629, 2.249, 15.732], [1.559, -0.502, 17.158], [6.252, 7.585, 15.515], [4.434, 1.057, 14.876], [3.17, 5.954, 14.074], [2.22, 3.664, 15.608], [2.045, 2.341, 18.78], [9.104, 8.692, 20.188], [7.575, 2.256, 18.267], [9.226, 3.554, 12.676], [7.356, 8.753, 14.843], [4.15, 5.797, 19.173], [9.611, 4.42, 13.96], [4.186, 6.127, 11.805], [6.158, 5.98, 14.724]]}, "run_times": ["melt and quench of 2 cells with the learned potential PET-MAD, 64 runs (168 atoms): 2,280 to 5,525 s each on 4 vCPUs (AMD EPYC, Intel Xeon).", "r²SCAN relaxation, 128 runs (168 atoms): 89 to 735 s each on 16 vCPUs (AMD EPYC, Intel Xeon).", "HSE06 single point, 4 runs (168 atoms): 454 to 712 s each on 16 vCPUs (AMD EPYC)."]}